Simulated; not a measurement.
{"formula": "C7H5ClO2Os", "space_group": "P2_1/c", "property": "orbital make-up of the electronic states", "method": {"name": "r²SCAN+rVV10, with Löwdin's projections of the states", "program": "our DFT code", "known_error": "In our tests on 61 crystals, our DFT code and VASP agreed within 0.05 eV on a centre and 1 point on a share nine times in ten, but another choice of orbitals often changes a share by 10 to 60% of itself, and typically moves a centre by 0.1 eV, or by 0.3 for an early metal's d and 0.7 for a metal's p."}, "notes": ["Our DFT code projects the states on free atoms' orbitals, made orthogonal by Löwdin's method, and our own script averages over energy, so counts and shares are approximate.", "A shell's centre is the mean energy of the middle 80% of its filled states, over all its element's atoms, and its marks are the means around their 10% and 90% points. Its count includes its share of the bonds, so a formally empty shell has one too.", "What a shell has below the lowest energy that is counted, as in the 2s bands of N, O and F, is left out, so its count can be short.", "Energies are from the valence-band top, and states are counted down to −12 eV. A shell may have gaps between its marks, so its centre is a mean and needn't be a level. Weight in a distant band can pull a mark far out, and the centre too.", "The shares of the highest filled and the lowest empty state are means over any states that are degenerate with them. Those within 0.3 eV can differ, since a flatter band nearby can outweigh that state.", "The rest of the states lies in shells that aren't named, such as most elements' outer s, or in no orbital, as between the atoms. Most metals' empty p shells aren't projected on, so their neighbours' counts and shares take in part of that weight.", "These states are calculated without spin–orbit coupling, which would split Os 5d.", "The remaining notes are on the crystal's structure and ground state.", "In a crystal of molecules, the gap in r²SCAN+rVV10 was typically 35 to 45% narrower than by G₀W₀ in our tests."], "values": {"filled_shells": {"Os 5d": {"electrons_per_atom": 6.5, "centre_eV": -2.72, "lower_mark_eV": -7.5, "upper_mark_eV": -0.2}, "H 1s": {"electrons_per_atom": 0.7, "centre_eV": -6.62, "lower_mark_eV": -9.2, "upper_mark_eV": -4.5}, "C 2p": {"electrons_per_atom": 2.7, "centre_eV": -5.35, "lower_mark_eV": -9.0, "upper_mark_eV": -1.9}, "O 2p": {"electrons_per_atom": 4.4, "centre_eV": -6.0, "lower_mark_eV": -8.5, "upper_mark_eV": -2.5}, "Cl 3p": {"electrons_per_atom": 5.5, "centre_eV": -1.99, "lower_mark_eV": -3.5, "upper_mark_eV": -0.2}}, "shares_within_0.3_eV_of_the_valence_band_top_percent": {"Os 5d": 37, "Cl 3p": 30, "C 2p": 22, "O 2p": 6, "the rest": 4}, "shares_within_0.3_eV_of_the_conduction_band_bottom_percent": {"Os 5d": 36, "C 2p": 32, "Cl 3p": 15, "O 2p": 5, "H 1s": 1, "the rest": 12}, "shares_of_the_highest_filled_state_percent": {"Os 5d": 38, "Cl 3p": 30, "C 2p": 21, "O 2p": 6, "the rest": 4}, "shares_of_the_lowest_empty_state_percent": {"Os 5d": 35, "C 2p": 31, "Cl 3p": 15, "O 2p": 5, "H 1s": 1, "the rest": 13}}, "structure": {"cell": {"a": 6.429, "b": 10.332, "c": 11.885, "beta": 97.46}, "sites": [["Os", "4e", 0.0592, 0.2415, 0.4171], ["H", "4e", 0.1224, 0.6836, 0.3803], ["H", "4e", 0.1897, 0.5248, 0.5623], ["H", "4e", 0.21, 0.5715, 0.9533], ["H", "4e", 0.3143, 0.6698, 0.7464], ["H", "4e", 0.3155, 0.5807, 0.18], ["C", "4e", 0.1721, 0.713, 0.4668], ["C", "4e", 0.2064, 0.6288, 0.5629], ["C", "4e", 0.2188, 0.6569, 0.0062], ["C", "4e", 0.2281, 0.1271, 0.8707], ["C", "4e", 0.2714, 0.706, 0.6616], ["C", "4e", 0.2787, 0.6629, 0.125], ["C", "4e", 0.2667, 0.1918, 0.5336], ["O", "4e", 0.3263, 0.0402, 0.847], ["O", "4e", 0.382, 0.1615, 0.6116], ["Cl", "4e", 0.1711, 0.0884, 0.2838]], "relaxed_in": "r²SCAN+rVV10", "starting_structure": "a measured one from the Crystallography Open Database"}, "ground_state": {"method": "r²SCAN+rVV10", "program": "our DFT code", "energy_above_hull_meV_per_atom": 252, "magnetic_order": "none"}, "run_times": {"this_property": ["Our DFT code, r²SCAN+rVV10 single point with density of states (64 atoms, 36 k-points, 270-point k-mesh for the density of states): 5.0 min on 16 vCPUs (Intel Xeon)."]}}